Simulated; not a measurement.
{"step": "Mo((CH3)3CN)2(CH3NCH2)(N(CH3)2)* → Mo((CH3)3CN)2(N(CH3)2)* + CH3NCH2*", "face": "Mo₃Si(110)", "about": "Part of a network of reactions for the thermal atomic layer deposition of Mo3Si on itself. The slab was cut from the crystal at rev-vdW-DF2's lattice (a = 4.891 Å), and is 6.7 Å thick, with its lowest 44% of atoms held and Si outermost. In rev-vdW-DF2 it had the lowest surface energy of 15 endings of 5 low-index faces that aren't polar, each in its smallest cell, at chemical potentials midway between those of the film's equilibria with its two neighbouring solids. In rev-vdW-DF2's tests of this slab with Cl, CO and an adatom, a finer k-mesh than the energies' moved an energy of adsorption by up to 0.008 eV (0.5%), a wider cell (where the site was the same) by 0.005 eV (0.3%), and more held layers by 0.05 eV (3.1%), where the percentages are of those energies' mean size.", "method": "Plane-wave PAW DFT in our DFT code. rev-vdW-DF2 made the structures and vibrations, from starts that learned potentials proposed, and r²SCAN+rVV10, optB88-vdW and RPBE are single points on those structures. optB88-vdW is close kin to rev-vdW-DF2, so their agreement shows little, and RPBE has no dispersion, so it binds large fragments too weakly. A star marks what is adsorbed. Each fragment is alone in its cell on a clean face, where a film that grows is crowded and rough. Energies are electronic, with no zero-point energy unless they say so. The slab is Mo72Si36, with its lowest 48 atoms held, in a cell of 2.03 nm² by 27.5 Å, with a dipole correction. Its k-mesh is 2×2 shifted for structures and 2×2 shifted for energies, which are extrapolated from a Gaussian smearing of 0.2 eV. Each energy had a search for lower electronic states. rev-vdW-DF2's also tested for a magnet, and the other methods have spin only where it found one. Wavenumbers are with the slab held still, so by the reduced mass the stretch of a bond to one of its atoms is too low, by up to about half where that atom is much the lighter. Reactants and products are each at their lowest found, and apart, from runs that aren't among those timed here. Atoms count as bonded within 1.22 times the sum of their covalent radii plus 0.1 Å, and hollows of different stacking aren't told apart.", "search": "The learned potential PET-MAD began 18 scans and 40 guesses with the bonds half made, and refined the lowest. Another learned potential climbed from 32 copies of the lowest tops. A second search began from a low pose of Mo((CH3)3CN)2(CH3NCH2)(N(CH3)2)* that DFT had relaxed. DFT tried 4 of the lowest paths, and a lower one may exist. Moves between sites and conformers are taken to be faster than the step. One calculator jumped between all these structures, which is the likely cause of any warning on its trajectory's energy.", "known_errors": ["Against 15 barriers of small molecules on Ru, Rh, Ir and NiAl, derived from measurements (three are those of functionals that match molecular beams, one of them RPBE), the mean absolute error was 0.41 eV (46% of the mean size) in rev-vdW-DF2, 0.50 (55%) in r²SCAN+rVV10, 0.35 (39%) in optB88-vdW and 0.16 (18%) in RPBE. On average rev-vdW-DF2 put the 7 from the gas 0.56 eV (77%) too low, the 5 splittings on the surface 0.29 eV (31%) too low and the 3 recombinations 0.28 eV (22%) too high. In rev-vdW-DF2, 29 differences between them of over 0.2 eV (0.87 on average) were 58% off, and 86% had the right sign. So rev-vdW-DF2 missed our pass mark (0.2 eV and 25%, with differences under 50% off and 85% right in sign). RPBE met it. Trends between faces are barely tested. No measured case had a halogen, a precursor or a large ligand, or was on Mo or a silicide.", "In all 26 whole reactions that were checked against tabulated enthalpies (of metal halides, carbonyls and RuO₄), all four methods put the way from the gaseous precursor to the film too far uphill, by a mean 1.6 to 1.9 eV a molecule (47% to 57% of the mean size). Their spread doesn't show this error, and how it's shared among the steps is unknown.", "A random 162 steps were searched again on PET-MAD alone, about three times as hard and from another seed. In rev-vdW-DF2 its top was over 0.1 eV lower (about 14% of a typical barrier) in 24, and that much higher in 11. Only 10 of the lower ones were converged saddles that lead to the products, and those were at most 0.5 eV lower.", "As a test of the program alone, VASP made r²SCAN+rVV10 single points on the same structures for 1099 steps of smaller fragments without spin. Its barriers differed from our DFT code's by a mean 0.004 eV (0.6% of their mean size), and by at most 0.03."], "outcome": "The top is a saddle that was converged on DFT's forces, with a negative curvature along its mode. DFT relaxations from its two sides gave the structures before and after it. Those could stop at 0.05 eV/Å, so either may be a shelf and no true minimum.", "top_above_the_reactants_eV": {"rev-vdW-DF2": 0.36, "r²SCAN+rVV10": 0.38, "optB88-vdW": 0.37, "RPBE": 0.3, "range": "0.08 eV, 23% of their mean size (0.02 eV without RPBE)"}, "reaction_energy_eV": {"rev-vdW-DF2": -0.69, "r²SCAN+rVV10": -0.8, "optB88-vdW": -0.61, "RPBE": -0.89, "range": "0.28 eV, 37% of their mean size (0.19 eV without RPBE)", "signs": "agree"}, "rates": {"about": "By transition-state theory, at kT/h over the highest in free energy of the top and the two sides, with no tunnelling, diffusion or count of equivalent paths. Where two fragments meet, a constant is per site, and is to be multiplied by both coverages. The adsorbate's atoms vibrate harmonically on a rigid slab, with imaginary modes and those under 50 cm⁻¹ raised to that, which understates the entropy of what is loosely bound.", "°C": [200, 300, 400], "forward": {"rev-vdW-DF2_zero_point_change_to_the_top_eV": -0.03, "rev-vdW-DF2_prefactor_over_the_top_at_300_°C_per_s": "9.3e+12", "log10_rate_constant_per_s": {"rev-vdW-DF2": [9.4, 10.1, 10.5], "r²SCAN+rVV10": [9.2, 9.9, 10.4], "optB88-vdW": [9.4, 10.0, 10.5], "RPBE": [10.1, 10.7, 11.0], "range": [0.9, 0.8, 0.6], "range_without_RPBE": [0.2, 0.2, 0.1]}}, "backward": {"rev-vdW-DF2_zero_point_change_to_the_top_eV": 0.0, "rev-vdW-DF2_prefactor_over_the_top_at_300_°C_per_s": "2.9e+12", "log10_rate_constant_per_s": {"rev-vdW-DF2": [1.2, 3.2, 4.6], "r²SCAN+rVV10": [-0.2, 2.0, 3.6], "optB88-vdW": [2.0, 3.8, 5.1], "RPBE": [-0.2, 2.0, 3.6], "range": [2.2, 1.8, 1.5], "range_without_RPBE": [2.2, 1.8, 1.5]}}}, "in_rev-vdW-DF2": {"apart": {"Mo((CH3)3CN)2(CH3NCH2)(N(CH3)2)*": "Mo to 2 Mo and 2 Si; C to 1 Mo; N to 1 Si (×2); N to 1 Mo", "Mo((CH3)3CN)2(N(CH3)2)*": "Mo to 2 Mo and 2 Si; N to 1 Si (×2)", "CH3NCH2*": "C to 1 Mo; N to 1 Mo and 1 Si"}, "along_the_path": {"before": {"eV_against_the_top_on_the_structures_mesh": -0.37, "parting_Mo1–N5_Å": 2.29, "bonded": "Mo to 2 Mo and 2 Si; C to 1 Mo; N to 1 Si (×2); N to 1 Mo"}, "top": {"eV_against_the_top_on_the_structures_mesh": 0.0, "parting_Mo1–N5_Å": 2.98, "bonded": "Mo to 2 Mo and 2 Si; C to 1 Mo; N to 1 Si (×2); N to 1 Mo"}, "after": {"eV_against_the_top_on_the_structures_mesh": -0.06, "parting_Mo1–N5_Å": 3.35, "bonded": "Mo to 2 Mo and 2 Si; C to 1 Mo; N to 1 Mo and 1 Si; N to 1 Mo; N to 1 Si"}}, "at_the_top": {"bonds_to_the_slab_Å": {"Mo1–Mo(s)": [2.71, 2.97], "Mo1–Si(s)": [2.72, 2.91], "C2–Mo(s)": [2.2], "N5–Si(s)": [1.82], "N37–Mo(s)": [2.15], "N42–Si(s)": [1.89]}, "own_bonds_Å": {"C2–N5": 1.45, "N5–C6": 1.46, "C10–C14": 1.54, "C14–C15": 1.54, "C14–C19": 1.54, "Mo1–N23": 1.77, "C14–N23": 1.45, "C24–C28": 1.54, "C28–C29": 1.54, "C28–C33": 1.53, "Mo1–N37": 1.91, "C28–N37": 1.49, "Mo1–N42": 2.17, "C38–N42": 1.48, "N42–C43": 1.48}, "bader_charge_e": -1.44, "bader_charges_e": {"Mo1": 1.48, "C2": 0.07, "N5": -1.36, "C6": 0.32, "C10": 0.03, "C14": 0.39, "C15": 0.02, "C19": 0.03, "N23": -1.06, "C24": 0.02, "C28": 0.34, "C29": 0.02, "C33": 0.01, "N37": -1.08, "C38": 0.3, "N42": -1.32, "C43": 0.3}, "work_function_eV": {"clean": 4.7, "with_it": 3.91}, "d_band_centre_of_the_bonded_atoms_when_clean_eV": -0.28, "largest_move_of_a_slab_atom_Å": 0.33, "wavenumbers_cm-1": "106i 44 53 60 70 79 83 102 119 129 131 139 167 174 180 199 205 224 226 230 234 243 257 264 265 274 280 288 297 299 309 317 318 340 355 357 379 391 434 461 468 489 501 504 529 551 555 602 654 779 785 875 890 891 894 898 902 914 928 934 999 1002 1004 1008 1011 1012 1060 1065 1069 1113 1115 1130 1144 1150 1180 1184 1186 1191 1193 1198 1202 1333 1333 1336 1339 1364 1368 1372 1373 1396 1400 1406 1409 1411 1416 1417 1421 1422 1424 1424 1429 1433 1435 1438 1441 1444 1448 1458 1462 2851 2887 2902 2924 2934 2937 2945 2945 2949 2950 2965 2968 2983 2993 3001 3003 3008 3010 3012 3014 3016 3017 3025 3029 3032 3034 3037 3039 3069", "structure_Å": "Mo1 0.00 0.00 1.90; C2 2.43 -2.54 1.72; H3 1.44 -2.73 2.14; H4 3.22 -3.05 2.29; N5 2.73 -1.14 1.57; C6 3.92 -0.70 2.29; H7 4.80 -1.34 2.04; H8 4.18 0.34 2.02; H9 3.74 -0.77 3.37; C10 1.21 -2.18 5.05; H11 1.93 -2.60 4.34; H12 1.14 -2.86 5.91; H13 1.59 -1.21 5.40; C14 -0.18 -2.02 4.40; C15 -0.72 -3.38 3.94; H16 -0.03 -3.86 3.23; H17 -1.69 -3.26 3.43; H18 -0.85 -4.06 4.80; C19 -1.14 -1.41 5.44; H20 -2.16 -1.35 5.04; H21 -0.81 -0.40 5.72; H22 -1.15 -2.03 6.34; N23 -0.08 -1.12 3.27; C24 0.52 3.71 3.37; H25 -0.41 3.38 3.86; H26 1.06 4.37 4.07; H27 0.24 4.31 2.49; C28 1.42 2.52 3.00; C29 1.57 1.64 4.25; H30 0.59 1.23 4.56; H31 1.99 2.23 5.07; H32 2.24 0.79 4.05; C33 2.80 3.07 2.63; H34 2.73 3.82 1.83; H35 3.26 3.55 3.51; H36 3.47 2.26 2.28; N37 0.84 1.72 1.88; C38 -3.03 -0.27 2.36; H39 -4.04 0.02 2.03; H40 -3.01 -0.33 3.46; H41 -2.77 -1.26 1.95; N42 -2.04 0.73 1.92; C43 -2.35 2.02 2.58; H44 -1.71 2.81 2.16; H45 -2.18 1.94 3.66; H46 -3.41 2.28 2.39; Mo(s) -0.28 -1.16 -0.54; Mo(s) 0.84 1.85 -0.26; Si(s) -1.80 0.88 0.05; Si(s) 2.23 -0.27 0.05; Mo(s) 2.52 -2.84 -0.47"}}, "notes": ["Whatever has over nine atoms other than H is in a wider cell than the rest. Each energy is taken against its own cell's clean slab."], "run_times": ["a search for a fragment's poses with the learned potential PET-MAD (154 atoms): 1,648 s on 16 vCPUs (Intel Xeon).", "a search for a step's saddles with the learned potential PET-MAD, 2 runs (154 atoms): 2,340 to 2,534 s each on 16 vCPUs (AMD EPYC, Intel Xeon).", "rev-vdW-DF2 search for a saddle and its ends in our DFT code, with the learned potential PET-MAD choosing the steps, 3 runs (154 atoms): 1,056 to 6,127 s each on 16 vCPUs (AMD EPYC, Intel Xeon).", "rev-vdW-DF2 relaxation of a slab in our DFT code (108 atoms): 55 s on 16 vCPUs (AMD EPYC).", "rev-vdW-DF2 single point on a slab in our DFT code, with a search for lower electronic states, 3 runs (108 to 154 atoms): 47 to 861 s each on 16 vCPUs (AMD EPYC, Intel Xeon).", "r²SCAN+rVV10 single point on a slab in our DFT code, with a search for lower electronic states, 2 runs (108 to 154 atoms): 133 to 480 s each on 16 vCPUs (AMD EPYC).", "optB88-vdW single point on a slab in our DFT code, with a search for lower electronic states, 2 runs (108 to 154 atoms): 56 to 88 s each on 16 vCPUs (AMD EPYC).", "RPBE single point on a slab in our DFT code, with a search for lower electronic states, 2 runs (108 to 154 atoms): 42 to 95 s each on 16 vCPUs (AMD EPYC).", "searches for saddles and their ends with a learned potential, and not DFT (154 atoms): 27 s on one shared H100.", "rev-vdW-DF2 force constants of an adsorbate by finite differences in our DFT code, 8 runs (154 atoms): 1,370 to 4,843 s each on 16 vCPUs (AMD EPYC, Intel Xeon)."]}